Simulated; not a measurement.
{"formula": "VPt6In", "space_group": "P4/mmm", "property": "magnetic ground state among collinear orders", "method": {"name": "r²SCAN", "program": "dft", "known_error": "On metals of V to Ni other than oxides and halides in our tests, it told rightly whether a magnet has a net moment or is an antiferromagnet in 82 of 96, made strong magnets' net moments 14% too large on average, and gave moments to 13 of 22 that have no magnetic order. Its competing phases and elements may have used one too. Put on one zero, their energies agreed within 0.13 meV per atom in nine of ten, but about one magnetic run in fifty ended in another state."}, "notes": ["The moments are spins alone, and a site's is that within a sphere whose radius is about 0.4 of its atom's shortest bond.", "A label such as Pt1 counts that element's sites, in the structure's order.", "The values with spin–orbit coupling rest on a further run, with no atom moved and the spins started along c. All the others leave it out.", "r²SCAN can give a metal moments that are too large, or that the real one lacks, and can choose the wrong order."], "caution": "Some of these results are doubtful; see the notes after them.", "values": {"magnetic_order": "antiferromagnetic", "kind_of_order_is_decided_in_this_method": false, "net_moment_μB_per_formula_unit": 0.0, "site_moments_μB": {"V": [1.37, -1.37], "Pt1": [0.06, -0.06], "Pt3": [0.03, -0.03]}, "with_spin_orbit": {"sizes_of_spin_moments_μB": {"V": 1.34}}, "without_it_on_the_same_k_points": {"sizes_of_spin_moments_μB": {"V": 1.39}}, "list_of_orders": [{"order": "the ground state's order (spins opposed in none of the V–V pairs at 3.95 Å and all at 7.94 Å)", "energy_meV_per_magnetic_atom": -4.0}, {"order": "spins opposed in none of the V–V pairs at 3.95 Å and half at 7.94 Å", "energy_meV_per_magnetic_atom": -0.4}, {"order": "parallel spins", "energy_meV_per_magnetic_atom": 0}, {"order": "spins opposed in all of the V–V pairs at 3.95 Å and all at 7.94 Å", "energy_meV_per_magnetic_atom": 5.1}]}, "structure": {"cell": {"a": 3.947, "c": 7.94}, "sites": [["V", "1a", 0, 0, 0], ["Pt", "1c", 0.5, 0.5, 0], ["Pt", "1d", 0.5, 0.5, 0.5], ["Pt", "4i", 0, 0.5, 0.2372], ["In", "1b", 0, 0, 0.5]], "relaxed_in": "r²SCAN", "starting_structure": "a calculated one from the Alexandria database"}, "ground_state": {"method": "r²SCAN", "program": "dft", "energy_above_hull_meV_per_atom": 0}, "notes_on_the_results": {"notes": ["By their coarse meshes of k-points, the list's energies can be several meV off.", "The magnetic order is undecided, since the lowest states are too close to rank with confidence. One of them has a net moment of 1.1 μB per formula unit, and the values are for another. Spins are parallel out to 7.89 Å, and opposed in all of the V–V pairs at 7.94 Å and in none at 8.83 Å. The spins form alternating (001) layers, 7.9 Å apart.", "This is the lowest state found from nine collinear starts. The list's distances and energies, per V, are from rougher runs with fewer k-points, on the structure relaxed from parallel spins. With the full k-points, and relaxed only where that promised a gain, this state lies 3.7 meV per V below parallel spins. Relaxing this order promised next to no gain, so its structure is the one to which the parallel start relaxed. The list leaves out further states, from +20 up."]}}